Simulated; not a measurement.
{"formula": "SrLa3Ge8", "space_group": "P-4m2", "property": "electric field gradients and quadrupole couplings", "method": {"name": "r²SCAN", "program": "dft", "known_error": "In our tests on 74 crystals, 83 quadrupole couplings of various elements lay typically 10% from the measured ones, and within 25% four times in five, though small ones can be far off."}, "notes": ["The gradients are for atoms at rest. Vzz is the tensor's principal value of largest size. A coupling is the size of eQVzz/h, for the isotope's tabulated quadrupole moment Q (Stone, IAEA, INDC(NDS)-0833, 2021). A site's number counts its element's sites in the structure's order."], "caution": "Some of these results are doubtful; see the notes after them.", "structure": {"cell": {"a": 4.425, "c": 14.985}, "sites": [["Sr", "1a", 0, 0, 0], ["La", "1c", 0.5, 0.5, 0.5], ["La", "2g", 0, 0.5, 0.2516], ["Ge", "2e", 0, 0, 0.4173], ["Ge", "2f", 0.5, 0.5, 0.0857], ["Ge", "2g", 0, 0.5, 0.6643], ["Ge", "2g", 0, 0.5, 0.8287]], "relaxed_in": "r²SCAN", "starting_structure": "a calculated one, made by putting other elements into a structure from the Materials Project or the Crystallography Open Database and relaxing it with the learned potential PET-OMat"}, "values": {"sites": {"Sr": {"Vzz_1e21_V_per_m2": 0.44, "asymmetry": 0.0, "isotope": "87Sr", "quadrupole_coupling_size_MHz": 3.21, "highest_NQR_line_MHz": 0.535}, "La1": {"Vzz_1e21_V_per_m2": -0.61, "asymmetry": 0.0, "Vzz_axis": "along c", "isotope": "139La", "quadrupole_coupling_size_MHz": 3.02, "highest_NQR_line_MHz": 0.647}, "La2": {"Vzz_1e21_V_per_m2": 0.56, "asymmetry": 0.61, "Vzz_axis": "along c", "isotope": "139La", "quadrupole_coupling_size_MHz": 2.77, "highest_NQR_line_MHz": 0.57}, "Ge1": {"Vzz_1e21_V_per_m2": -10.2, "asymmetry": 0.32, "isotope": "73Ge", "quadrupole_coupling_size_MHz": 48.5, "highest_NQR_line_MHz": 8.02}, "Ge2": {"Vzz_1e21_V_per_m2": -12.0, "asymmetry": 0.22, "isotope": "73Ge", "quadrupole_coupling_size_MHz": 56.9, "highest_NQR_line_MHz": 9.44}, "Ge3": {"Vzz_1e21_V_per_m2": -9.93, "asymmetry": 0.48, "isotope": "73Ge", "quadrupole_coupling_size_MHz": 47.0, "highest_NQR_line_MHz": 7.69}, "Ge4": {"Vzz_1e21_V_per_m2": -9.88, "asymmetry": 0.03, "isotope": "73Ge", "quadrupole_coupling_size_MHz": 46.8, "highest_NQR_line_MHz": 7.8}}}, "ground_state": {"method": "r²SCAN", "program": "dft", "energy_above_hull_meV_per_atom": 26, "magnetic_order": "none"}, "notes_on_the_results": {"notes": ["At La1, a coarser mesh of k-points changes the gradient by 16%.", "At La2, a coarser mesh of k-points changes the gradient by 11%.", "At Sr, Ge1, Ge2, Ge3 and Ge4, a coarser mesh of k-points may change the gradient by up to a quarter, or by 0.04 × 10²¹ V/m² where it is small."]}, "run_times": {"this_property": ["r²SCAN single point with electric field gradients (12 atoms, 600 k-points): 22 s on 16 vCPUs (AMD EPYC).", "r²SCAN single point with electric field gradients (12 atoms, 288 k-points): 48 s on 4 vCPUs (AMD EPYC).", "Together these used 9.1 vCPU-minutes."]}}